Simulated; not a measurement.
{"formula": "Ga2SeS", "space_group": "P-3m1", "property": "lattice thermal conductivity", "of": {"temperature_K": 600}, "method": {"name": "the phonons' Boltzmann equation with three-phonon, four-phonon and isotope scattering, and wave-like tunnelling between branches, on forces from r²SCAN+rVV10", "program": "The DFT code, phono3py 4.13 and FourPhonon 1.3, with our own scripts for the force constants", "known_error": "In our test of r²SCAN+rVV10 near 300 K on 14 crystals of layers or chains, and none of molecules, it was typically a factor of 1.4 from the measured value, and mostly too high."}, "notes": ["Se and S are ordered here on sites with like surroundings, over which a real sample may mix them at random. The conductivity is the ordered model's. Scattering by disorder is left out, so the disordered alloy's may be several times lower, above all where it mixes unlike masses.", "The conductivity is a mean over directions, for the perfect lattice as it is at 0 K, whether or not that survives to this temperature.", "The force constants were fitted to the forces in 108 randomly displaced supercells, with Born charges found by perturbation theory with r²SCAN.", "Across weak bonds the value is the least sure: in three layered crystals, other random supercells moved it by 11 to 24%, and the ratio of the best direction to the worst by up to 37%.", "The strongest bonds set the cubic forces' share, which says little of a loosely held atom.", "The carriers' medians are weighted by the heat that each mode carries, and that of the free path needn't be the product of the other two. These medians follow whichever modes still carry the heat, so more scattering can raise them.", "The carriers' speed along a direction is only its part that way, and the figures that name no direction are of the mean.", "Branches are counted from the lowest at each wavevector.", "The phonons' mesh has 1,445 wavevectors, and a listed mode's share of the heat is that of all its equivalent wavevectors together. The modes nearest Γ also stand for the longer waves that the mesh misses, so their shares, and those of the lowest frequencies, depend on the mesh. The four-phonon rates are sampled at random, so the lifetime and share of a mode that is scattered mostly that way can be far off.", "Tunnelling between branches is in the conductivity, and is left out of the shares of the heat and of the medians.", "The grains' walls are taken to scatter every phonon. The values by axis within one grain include tunnelling.", "An element's sites are numbered in the order in which the structure lists them.", "Wavevectors q are in the reciprocal axes of the conventional cell.", "The remaining notes are on the crystal's structure and ground state.", "The gap in r²SCAN+rVV10 is typically 20 to 30% too narrow, by our tests."], "structure": {"cell": {"a": 3.668, "c": 15.828}, "sites": [["Ga", "2d", "1/3", "2/3", 0.1655], ["Ga", "2d", "1/3", "2/3", 0.3193], ["Se", "2d", "1/3", "2/3", 0.6051], ["S", "2d", "1/3", "2/3", 0.8996]], "relaxed_in": "r²SCAN+rVV10", "starting_structure": "a calculated one from the Materials Project"}, "values": {"conductivity_W_per_m_K": 8.6, "conductivity_by_axis_W_per_m_K": {"a": 12, "b": 12, "c": 0.89}, "isotopically_pure_conductivity_W_per_m_K": 8.8, "conductivity_in_100_nm_grains_W_per_m_K": 5.4, "conductivity_by_axis_within_one_100_nm_grain_W_per_m_K": {"a": 7.8, "b": 7.8, "c": 0.48}, "frequency_below_which_heat_is_carried_in_100_nm_grains_cm-1": {"50%": 73, "90%": 123}, "percent_of_heat_by_the_lowest_three_branches_in_100_nm_grains": 31, "lattice_thermal_diffusivity_mm2_per_s": 4.9, "isochoric_heat_capacity_MJ_per_m3_K": 1.76, "heat_carriers": {"median_free_path_nm": 44, "median_speed_km_per_s": 2.3, "median_lifetime_ps": 16, "percent_of_heat_capacity_that_carries_half_the_heat": 2.6}, "heat_carriers_along_the_best_direction": {"median_speed_km_per_s": 2.0, "median_lifetime_ps": 15, "percent_of_heat_capacity_that_carries_half_the_heat": 1.8}, "heat_carriers_along_the_worst_direction": {"median_speed_km_per_s": 1.4, "median_lifetime_ps": 40, "percent_of_heat_capacity_that_carries_half_the_heat": 0.15}, "frequency_below_which_heat_is_carried_cm-1": {"50%": 59, "90%": 118}, "percent_of_heat_by_frequency_cm-1": {"0 to 20": 8, "20 to 40": 27, "40 to 60": 17, "60 to 80": 17, "80 to 100": 10, "100 to 120": 13, "120 to 140": 5, "over 140": 3}, "percent_of_heat_by_branch": {"1": 12, "2": 12, "3": 10, "4": 17, "5": 13, "6": 10, "7 to 24": 26}, "modes_that_carry_the_most_heat": [{"branch": 4, "at": "q = (1/17, 0, 0)", "equivalent_wavevectors": 6, "frequency_cm-1": 31, "speed_km_per_s": 4.8, "lifetime_ps": 78, "percent_of_heat": 4.0}, {"branch": 4, "at": "q = (0, 1/17, 1/5)", "equivalent_wavevectors": 6, "frequency_cm-1": 32, "speed_km_per_s": 4.6, "lifetime_ps": 66, "percent_of_heat": 2.6}, {"branch": 4, "at": "q = (1/17, 0, 1/5)", "equivalent_wavevectors": 6, "frequency_cm-1": 31, "speed_km_per_s": 4.7, "lifetime_ps": 61, "percent_of_heat": 2.5}, {"branch": 2, "at": "q = (1/17, 0, 0)", "equivalent_wavevectors": 6, "frequency_cm-1": 18, "speed_km_per_s": 2.9, "lifetime_ps": 130, "percent_of_heat": 2.4}, {"branch": 5, "at": "q = (1/17, 1/17, 1/5)", "equivalent_wavevectors": 12, "frequency_cm-1": 51, "speed_km_per_s": 4.1, "lifetime_ps": 26, "percent_of_heat": 1.3}, {"branch": 2, "at": "q = (1/17, 0, 1/5)", "equivalent_wavevectors": 6, "frequency_cm-1": 20, "speed_km_per_s": 2.7, "lifetime_ps": 91, "percent_of_heat": 1.3}, {"branch": 2, "at": "q = (0, 1/17, 1/5)", "equivalent_wavevectors": 6, "frequency_cm-1": 19, "speed_km_per_s": 2.7, "lifetime_ps": 88, "percent_of_heat": 1.2}, {"branch": 5, "at": "q = (0, 1/17, 2/5)", "equivalent_wavevectors": 6, "frequency_cm-1": 34, "speed_km_per_s": 4.2, "lifetime_ps": 40, "percent_of_heat": 1.1}], "heat_capacity_weighted_anharmonic_linewidth_percent_of_frequency": 1.5, "cubic_forces_at_classical_thermal_displacements_percent_of_harmonic": 24, "four_phonon_percent_of_heat_carrying_phonons_scattering": 16, "tunnelling_percent_of_conductivity": 1}, "ground_state": {"method": "r²SCAN+rVV10", "program": "dft", "energy_above_hull_meV_per_atom": 11, "magnetic_order": "none"}, "notes_on_the_results": {"notes": ["The conductivity would be 24% higher without four-phonon scattering, and 9% lower in the relaxation-time approximation.", "Our own correction for the longest sound waves, which phono3py's mesh samples poorly, gives 7% of the conductivity.", "By the fitted force constants, the lowest optical mode at Γ is 21 cm⁻¹, moving the atoms mostly perpendicular to c, with 56% of its kinetic energy on Ga (29% on Ga2 and 26% on Ga1), 33% on Se and 12% on S; and the lowest mode of the waves that double the cell, at A, is 14 cm⁻¹, moving the atoms mostly perpendicular to c, with 57% of its kinetic energy on Ga (30% on Ga1 and 26% on Ga2), 29% on Se and 14% on S. Under 40 cm⁻¹ the fit can be off by tens of cm⁻¹, and can hide a weak instability. A mode can be low because its atoms are heavy, so these shares needn't show which atom is held most loosely.", "A separate calculation of its harmonic spectrum, by frozen waves, found no imaginary mode at its own wavevectors."]}, "run_times": {"this_property": ["Drawing of randomly displaced supercells: 1 s on 4 vCPUs (Intel Xeon).", "r²SCAN+rVV10 single point, 88 runs: from 7 s (40 atoms, 5 k-points) to 22 s (40 atoms, 24 k-points) on 16 vCPUs (AMD EPYC), summing to 14 min.", "r²SCAN+rVV10 single point, 24 runs (24 atoms): from 11 s (9 k-points) to 21 s (10 k-points) on 4 vCPUs (AMD EPYC), summing to 6.1 min.", "r²SCAN DFPT permittivity and Born charges with their ground state (8 atoms, 144 k-points, further k-points of its own for the field's response): 78 s on 4 vCPUs (Intel Xeon Platinum 8488C).", "phono3py and FourPhonon, phonon Boltzmann transport with three-phonon scattering and randomly sampled four-phonon processes, after a fit of force constants to given forces (8 atoms, 1,445 three-phonon q-points): 4.4 min on 16 vCPUs (Intel Xeon).", "Together these used 5.4 vCPU-hours."]}}